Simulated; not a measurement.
{"formula": "MnNi3Al2", "space_group": "P-3m1", "property": "plasma frequency and Fermi velocity", "method": {"name": "r²SCAN", "program": "The DFT code and BoltzTraP2 26.3.1", "known_error": "In our tests on 28 metals, its plasma frequencies missed the measured ones by 13% in the median and were mostly too high, most of all in the magnets Fe and FeSn, at 1.7 and 2.6 times the measured."}, "notes": ["BoltzTraP2 interpolated the bands from 424 irreducible k-points. The sums over the Fermi surface are at 300 K, without spin–orbit coupling. The plasma frequency is Drude's, unscreened. All electrons are taken to have one mean free path λ, which isn't calculated. Correlations that make electrons heavier are left out.", "These are the figures of the magnetic order that is given, and can change much with that order.", "The remaining notes are on the crystal's structure and ground state.", "r²SCAN can give a metal moments that are too large, or that the real one lacks, and can choose the wrong order."], "structure": {"cell": {"a": 4.056, "c": 5.006}, "sites": [["Mn", "1a", 0, 0, 0], ["Ni", "1b", 0, 0, 0.5], ["Ni", "2d", "1/3", "2/3", 0.1705], ["Al", "2d", "1/3", "2/3", 0.6708]], "relaxed_in": "r²SCAN", "starting_structure": "a calculated one from the Alexandria database"}, "values": {"plasma_frequency_eV": 3.72, "rms_fermi_velocity_1e5_m_per_s": 3.27, "resistivity_times_mean_free_path_1e-16_ohm_m2": 12.8, "lowest_plasma_frequency_eV": 3.16, "highest_plasma_frequency_eV": 3.97, "resistivity_times_mean_free_path_along_best_axis_1e-16_ohm_m2": 11.3, "resistivity_times_mean_free_path_along_worst_axis_1e-16_ohm_m2": 17.2}, "ground_state": {"method": "r²SCAN", "program": "dft", "energy_above_hull_meV_per_atom": 10, "magnetic_order": "antiferromagnetic"}, "notes_on_the_results": {"notes": ["The plasma frequency is 3.97 eV in the ab plane and 3.16 along c, with a root mean square of 3.72. On their own k-mesh, these sums have 0.59 states per eV and atom at the Fermi level.", "The resistivity times λ is 11.3 × 10⁻¹⁶ Ω m² in the ab plane and 17.2 along c, with a harmonic mean of 12.8."]}, "run_times": {"this_property": ["r²SCAN single point with band energies, 5 runs (12 atoms, 576 k-points, spin-polarised): from 17 s (bands at 69 k-points) to 40 s (bands at 320 k-points) on 16 vCPUs (AMD EPYC), summing to 2.3 min.", "BoltzTraP2, band interpolation and Boltzmann transport, 3 runs (12 atoms, 16 bands): from 8 s (69 irreducible k-points) to 9 s (424 irreducible k-points) on 4 vCPUs (AMD EPYC), summing to 25 s.", "Together these used 39 vCPU-minutes."]}}